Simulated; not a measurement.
{"property": "how strain changes a point defect's energies", "host": "bcc Ta", "formula": "Ta", "defect": "Ti on a site of Ta", "symbol": "Ti_Ta", "method": "Plane-wave PAW DFT, in a supercell of 128 sites with 6×6×6 k-points, Methfessel–Paxton smearing of 0.2 eV and the defect's own symmetry, at 0 K and without vibrations, dispersion or spin–orbit coupling. It started on that site and was rattled and relaxed, and no other site was searched. PBEsol relaxed the atoms to 0.005 eV/Å without strain, and to 0.01 at each strain of the series. r²SCAN and RPBE each moved the atoms again, without strain. Each method has its own lattice and elastic constants, and its cutoff's middle is 390 eV in PBEsol, 450 eV in r²SCAN and 390 eV in RPBE. Each relaxed cell was searched for lower electronic states of that symmetry. A strained one starts from the unstrained structure and magnetic order, so another form may come lower under strain. Dipoles come from the stress less the perfect supercell's, averaged over the defect's own symmetry.", "known_error": "On about 4×4×4 k-points the main method (PBEsol, or RPBE in Fe, Co and Ni) missed 63 measured volumes of solutes and vacancies in elemental metals by just over 25% of their mean size on average, with every clear sign right, which narrowly fails a mark that was set beforehand. It was worst in iron and for both vacancies that were checked, whose contractions came out about twice the measured ones. No compound was checked. The series' departures from straight lines depend on the k-mesh, and are unsure.", "definitions": "Strain and stress are positive in tension. The conventional cell's a lies along x and its b in the plane of x and y, and tensors are listed as xx, yy, zz, yz, xz and xy. The elastic dipole is minus the formation energy's slope in the strain, with the atoms' chemical potentials fixed. The relaxation volume is that energy's slope in the pressure, where 1 Å³ is 6.24 meV/GPa. It's the crystal's change of volume at a fixed number of sites. An atom's listed neighbours are only its nearest, and may leave out bonds that are over about a tenth longer. Under biaxial strain the crystal is a film on the named plane with a free face, and under uniaxial stress a bar along the named direction with free sides, both by linear elasticity.", "notes": [], "host_crystal": {"space_group": "Im-3m", "a_b_c_Å": {"PBEsol": [3.281, 3.281, 3.281], "r²SCAN": [3.304, 3.304, 3.304], "RPBE": [3.339, 3.339, 3.339]}, "volume_per_atom_Å3": {"PBEsol": 17.65, "r²SCAN": 18.04, "RPBE": 18.61}, "bulk_modulus_GPa": {"PBEsol": 206, "r²SCAN": 201, "RPBE": 186}, "elastic_constants_in_PBEsol_GPa": {"C11": 286, "C12": 166, "C44": 77}}, "structure_in_PBEsol": {"point_group_within_0.04_Å": "m-3m", "in_words": "One Ti has 8 Ta at 2.84 Å, and lies on a site of Ta, which in the perfect crystal has 8 neighbours at a mean 2.84 Å.", "nearest_atoms_Å": ["Ti 0.00 0.00 0.00", "Ta 1.64 1.64 -1.64", "Ta -1.64 -1.64 1.64", "Ta -1.64 -1.64 -1.64", "Ta -1.64 1.64 -1.64", "Ta 1.64 1.64 1.64", "Ta 1.64 -1.64 -1.64", "Ta 1.64 -1.64 1.64", "Ta -1.64 1.64 1.64"]}, "Bader_charges_and_volumes_in_PBEsol": "Ti +0.87 e and 11.7 Å³", "elastic_dipole_eV": {"PBEsol": [-1.5, -1.5, -1.5, 0.0, 0.0, 0.0], "r²SCAN": [-1.3, -1.3, -1.3, 0.0, 0.0, 0.0], "RPBE": [-1.2, -1.2, -1.2, 0.0, 0.0, 0.0]}, "relaxation_volume_Å3": {"PBEsol": -1.2, "r²SCAN": -1.0, "RPBE": -1.0}, "slopes_of_the_formation_energy": {"meV_per_%_of_biaxial_strain": {"(1 1 0)": {"PBEsol": 15, "r²SCAN": 12, "RPBE": 12}}, "meV_per_%_of_strain_under_uniaxial_stress": {"[1 0 0]": {"PBEsol": 4, "r²SCAN": 3, "RPBE": 3}}}, "agreement_of_the_methods": "Each of the defect's volumes and slopes has 3 methods. Of the 2 that aren't close to zero, they agree on every sign, and their range is a median 19% of the largest size.", "series_in_PBEsol": {"hydrostatic_pressure": {"volume_change_%": [-1.5, 0.0, 1.5], "pressure_GPa": [3.18, 0.0, -3.0], "defect": {"change_in_formation_energy_meV": [-25, 0, 21], "mean_distance_from_Ti_to_its_8_nearest_Ta_Å": [2.827, 2.843, 2.859]}}, "biaxial_strain_on_(1 1 0)": {"strain_%": [-2.0, -1.0, 0.0, 1.0, 2.0], "stress_GPa": [-6.45, -3.11, 0.0, 2.81, 5.25], "volume_change_per_unit_strain": 0.96, "defect": {"change_in_formation_energy_meV": [-46, -19, 0, 11, 15], "mean_distance_from_Ti_to_its_8_nearest_Ta_Å": [2.822, 2.832, 2.843, 2.853, 2.863]}}, "uniaxial_stress_along_[1 0 0]": {"strain_%": [-1.0, 0.0, 1.0], "stress_GPa": [-1.66, 0.0, 1.61], "volume_change_per_unit_strain": 0.26, "defect": {"change_in_formation_energy_meV": [-6, 0, 3], "mean_distance_from_Ti_to_its_8_nearest_Ta_Å": [2.84, 2.843, 2.846]}}}, "run_times": ["PBEsol relaxation, in the DFT code (128 atoms): 94 s on 32 vCPUs (AMD EPYC).", "PBEsol relaxation and search for lower states of the perfect supercell, in the DFT code (128 atoms): 123 s on 32 vCPUs (AMD EPYC).", "PBEsol relaxation and search for lower states, in the DFT code (128 atoms): 818 s on 32 vCPUs (Intel Xeon).", "PBEsol relaxations and searches for lower states under strain of the perfect supercell, in the DFT code, 3 runs (128 atoms): 315 to 1,614 s each on 32 vCPUs (AMD EPYC).", "PBEsol relaxations and searches for lower states under strain, in the DFT code, 3 runs (128 atoms): 1,483 to 4,013 s each on 32 vCPUs (AMD EPYC, Intel Xeon).", "r²SCAN relaxation and search for lower states of the perfect supercell, in the DFT code (128 atoms): 304 s on 32 vCPUs (AMD EPYC).", "r²SCAN relaxation and search for lower states, in the DFT code (128 atoms): 1,430 s on 32 vCPUs (Intel Xeon).", "RPBE relaxation and search for lower states of the perfect supercell, in the DFT code (128 atoms): 116 s on 32 vCPUs (AMD EPYC).", "RPBE relaxation and search for lower states, in the DFT code (128 atoms): 652 s on 32 vCPUs (Intel Xeon)."]}